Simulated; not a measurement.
{"formula": "SrZn(SO4)2", "space_group": "R-3", "property": "electric field gradients and quadrupole couplings", "method": {"name": "r²SCAN", "program": "dft", "known_error": "In our tests on 74 crystals, 83 quadrupole couplings of various elements lay typically 10% from the measured ones, and within 25% four times in five, though small ones can be far off."}, "notes": ["The gradients are for atoms at rest. Vzz is the tensor's principal value of largest size. A coupling is the size of eQVzz/h, for the isotope's tabulated quadrupole moment Q (Stone, IAEA, INDC(NDS)-0833, 2021). A site's number counts its element's sites in the structure's order.", "The remaining notes are on the crystal's structure and ground state.", "The gap in r²SCAN is typically 20 to 30% too narrow, by our tests."], "values": {"sites": {"Sr": {"Vzz_1e21_V_per_m2": 2.01, "asymmetry": 0.0, "isotope": "87Sr", "quadrupole_coupling_size_MHz": 14.8, "highest_NQR_line_MHz": 2.47}, "Zn": {"Vzz_1e21_V_per_m2": -0.93, "asymmetry": 0.0, "Vzz_axis": "along c", "isotope": "67Zn", "quadrupole_coupling_size_MHz": 2.75, "highest_NQR_line_MHz": 0.826}, "S": {"Vzz_1e21_V_per_m2": -0.25, "asymmetry": 0.0, "isotope": "33S", "quadrupole_coupling_size_MHz": 0.418, "highest_NQR_line_MHz": 0.209}, "O1": {"Vzz_1e21_V_per_m2": 12.7, "asymmetry": 0.0, "isotope": "17O", "quadrupole_coupling_size_MHz": 7.83, "highest_NQR_line_MHz": 2.35}, "O2": {"Vzz_1e21_V_per_m2": 13.6, "asymmetry": 0.31, "isotope": "17O", "quadrupole_coupling_size_MHz": 8.42, "highest_NQR_line_MHz": 2.48}}}, "structure": {"cell": {"a": 4.786, "c": 21.275}, "sites": [["Sr", "3a", 0, 0, 0], ["Zn", "3b", 0, 0, 0.5], ["S", "6c", 0, 0, 0.2468], ["O", "6c", 0, 0, 0.3166], ["O", "18f", 0.0056, 0.2974, 0.2258]], "relaxed_in": "r²SCAN", "starting_structure": "a calculated one from the Alexandria database"}, "ground_state": {"method": "r²SCAN", "program": "dft", "energy_above_hull_meV_per_atom": 24, "magnetic_order": "none"}, "run_times": {"this_property": ["r²SCAN single point with electric field gradients (12 atoms, 320 k-points): 10 s on 4 vCPUs (AMD EPYC)."]}}